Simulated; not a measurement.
{"formula": "Mg2MnPt9", "space_group": "P4/mmm", "property": "orbital make-up of the electronic states", "method": {"name": "r²SCAN, with Löwdin's projections of the states", "program": "our DFT code", "known_error": "In our tests on 61 crystals, our DFT code and VASP agreed within 0.05 eV on a centre and 1 point on a share nine times in ten, but another choice of orbitals often changes a share by 10 to 60% of itself, and typically moves a centre by 0.1 eV, or by 0.3 for an early metal's d and 0.7 for a metal's p."}, "notes": ["Our DFT code projects the states on free atoms' orbitals, made orthogonal by Löwdin's method, and our own script averages over energy, so counts and shares are approximate.", "A shell's centre is the mean energy of the middle 80% of its filled states, over all its element's atoms, and its marks are the means around their 10% and 90% points. Its count includes its share of the bonds, so a formally empty shell has one too.", "Energies are from the Fermi level, and states are counted down to −12 eV. A shell may have gaps between its marks, so its centre is a mean and needn't be a level. Weight in a distant band can pull a mark far out, and the centre too.", "Densities of states are of both spins, and are converged to about 5%, except beside narrow peaks and in dips. Those at the Fermi level are averaged over about 0.1 eV, so beside a steep edge they take in its tail.", "The rest of the states lies in shells that aren't named, such as most elements' outer s, or in no orbital, as between the atoms. Most metals' empty p shells aren't projected on, so their neighbours' counts and shares take in part of that weight.", "These states are calculated without spin–orbit coupling, which would split Pt 5d.", "The remaining notes are on the crystal's structure and ground state.", "r²SCAN can give a metal moments that are too large, or that the real one lacks, and can choose the wrong order."], "caution": "The crystal's structure or ground state is in some doubt; see the notes after the results.", "values": {"filled_shells": {"Mn 3d": {"electrons_per_atom": 5.5, "centre_eV": -2.92, "lower_mark_eV": -5.3, "upper_mark_eV": -1.0}, "Pt 5d": {"electrons_per_atom": 9.0, "centre_eV": -3.4, "lower_mark_eV": -5.8, "upper_mark_eV": -1.1}}, "states_at_the_fermi_level_per_eV_per_atom": 0.79, "mean_states_per_eV_per_atom_in_ranges_from_the_fermi_level": {"−1.5 to 0 eV": 0.9, "−0.3 to 0 eV": 0.7, "0 to 0.3 eV": 0.81, "0 to 1.5 eV": 0.35}, "shares_at_the_fermi_level_percent": {"Pt 5d": 79, "Mn 3d": 3, "the rest": 18}, "states_at_the_fermi_level_per_eV_per_atom_of_its_element": {"Mn 3d": 0.26, "Pt 5d": 0.84}}, "structure": {"cell": {"a": 3.921, "c": 11.768}, "sites": [["Mg", "2g", 0, 0, 0.3334], ["Mn", "1a", 0, 0, 0], ["Pt", "1c", 0.5, 0.5, 0], ["Pt", "2e", 0, 0.5, 0.5], ["Pt", "2h", 0.5, 0.5, 0.3326], ["Pt", "4i", 0, 0.5, 0.1649]], "relaxed_in": "r²SCAN", "starting_structure": "a calculated one from the Alexandria database"}, "ground_state": {"method": "r²SCAN", "program": "our DFT code", "energy_above_hull_meV_per_atom": 0, "magnetic_order": "ferromagnetic", "kind_of_order_is_decided_in_this_method": false}, "notes_on_the_results": {"notes": ["Within 1.5 eV of the Fermi level the density of states, per eV and atom and averaged over about 0.1 eV, is highest (1.45) at the lower end of that range. Within 1.5 eV of the Fermi level it is lowest (0.10) at +1.10 eV.", "The remaining notes are on the crystal's structure and ground state.", "The magnetic order is undecided, since the lowest states are too close to rank with confidence."]}, "run_times": {"this_property": ["Our DFT code, r²SCAN single point with density of states (12 atoms, 243 k-points, 1,734-point k-mesh for the density of states, spin-polarised): 45 s on 16 vCPUs (AMD EPYC)."]}}